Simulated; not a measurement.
{"series": "Added O atoms in amorphous In–Ga–Zn oxides with In:Ga = 1:3", "what_changes": "Zn's share of the cations, and the rate of cooling where the members' names differ in it", "about": "These values are gathered from the members' own records, and the series may have further members that aren't given here. A pair of members is compared in the methods that have both. The methods disagree on it if two put it in opposite orders, each by more than any stated margin, and it's otherwise too close to tell if one is within that margin. Signs are counted likewise. A percentage is null where the mean size is within the margin. Agreement between methods doesn't show that they're right.", "quantities": [{"quantity": "the mean over sites of the barrier of the lowest hop found at charge −2 (the spare oxide ion moves on), in eV", "methods_and_checks": ["Plane-wave PAW DFT in our DFT code, in periodic amorphous cells of about 72 metal atoms that a learned potential quenched and r²SCAN relaxed. r²SCAN found the structures, and the hybrids are single points there. DD-PBE0 has 1/ε∞ of exact exchange, and HISS is a double range-separated hybrid. Each site is an O that was chosen at random, apart from its cell's others. \"HSE06, relaxed\" is no single point, but has each structure converged again in HSE06. At each charge DFT relaxed starting structures about the site. Where a first round of those gave a form of the wanted sort, with an even number of electrons, a learned potential proposed more. The lowest form of that sort was taken, which needn't be the lowest in the cell. Where hops were searched, it then settled, step by step, into any lower minimum that it reaches with its charge kept, either over less than 0.2 eV or, if that minimum is no hop away, by a way no higher than its lowest hop. The film wasn't annealed about it. At −2 the added O is an oxide ion like the rest, and is taken to be the one that is left over when all O are matched to the perfect film's sites by the least movement. At 0 two O are bonded, as a peroxide. The first starts lay within about 3.5 Å of the chosen O, and were followed wherever they relaxed to. The charge −1, which has one hole within 4.2 Å of the added O, was searched from their forms. A single hole counts as trapped if two atoms have at least 0.45 of its spin in r²SCAN, by Hirshfeld's moments. r²SCAN tends to spread a hole, and to distort the film too little about it. It may find none where a hybrid would, and the hybrids' single points may bind one too weakly. That, or a missed form, would make the correlation energy U too low. So a hole was also relaxed in HSE06 directly, with the metals pushed back from one O near the defect, and the spin set there. It began from r²SCAN's lowest minimum, or from the form with no hole, and r²SCAN's starts may include its result. In \"HSE06, relaxed\", levels and comparisons between sites take the lower of the two forms, unless that hole went over 4.2 Å away. Where it's over 0.1 eV the lower, those comparisons leave out the other methods' values that involve this charge, as a film's means always do. They leave out those values in every method where HSE06's hole didn't stay at the defect, and r²SCAN's lies over 0.2 eV above one that spread or went elsewhere. A hop moves the defect by over 1.5 Å, or changes which anions are bonded to each other. It keeps its charge all the way, and in r²SCAN has a barrier back of at least 0.15 eV. Ways on which the charge leaves for a band weren't aimed at, and don't count. An oxide ion often moves by pushing on the next, so any O within 3 Å of it may make that move. But where the spare's own place moves no more than 1.5 Å, it's called a rearrangement, and isn't ranked among the ion's hops. A peroxide's paths were searched without spin, so a lower one on which its two holes part would be missed. A hop's barrier is r²SCAN's highest saddle over the start, with no zero-point energy or correction for images. Where it has several, those within 0.1 eV of that one were tested too, and some lower ones, as where its prefactor is large. So was every saddle at which a peroxide's bond is over 1.6 Å long, or shared with a third O, as the hybrids raise those. Its rate adds the waiting time over any of them that lengthens the wait by a quarter or more in some method. An untested one may still be the slowest. A rate is along that one way, and counts no time in any minimum but the start. A hop's end may fall further. A single hop may be undone, so these aren't the activation energies of diffusion. A hop is a site's lowest of its sort in r²SCAN, even where the defect would sooner ionise. A site has no value where none of that sort was converged, and may have none where its search suggests a lower one, so those that have one needn't be typical. Nor has it one in a method in which the hop is shallow, with a filled level at its start or a counted saddle over the conduction edge or within 0.3 eV of it. Of a site's hops that end with the same sort of bonds among anions, only the lowest counts, and none does where a lower way was left unjoined. Two sites that lead to one form and hop count once. The methods share their sites, so they can agree on a difference that is only the sites' scatter. At 14 sites of seven such defects in two compositions, r²SCAN's search was repeated with about twice the starts and paths. Two, of F and Cl in an O's place, found lower starts and hadn't ended. Of the others' 14 lowest barriers, eight stayed within 0.05 eV, and six fell, by 3 to 23%, so a lower hop is often missed. Converged again in cells four times as large, in r²SCAN at the lower cutoff, 13 barriers moved by 0.06 eV (root mean square; 4% of their mean), and one of them by about 20%. Another, which moves 26 atoms, didn't converge there. At the same structures, 94 r²SCAN barriers, none of them O₂'s, differed in VASP by 0.05 eV (root mean square; 4% of their mean), and the oxide ion's by 9%. Against the RPA at the same structures, 131 barriers of F, Cl, N₂ and the oxide ion differed by 8% in r²SCAN, 4% in HSE06, 5% in DD-PBE0 and 14% in HISS (root mean squares, over their mean of 1.3 eV). But 31 of a peroxide were on average 5% under the RPA's in r²SCAN, and 28% over it in HSE06, 33% in DD-PBE0 and 55% in HISS. These defects' prefactors weren't tested, and nor was the harmonic approximation. We know of no measured barrier or rate that is surely this defect's, so these values are unchecked."], "members": [{"member": "In:Ga:Zn = 1:3:2, cooled at 10 K/ps", "note": "Over 15 of 16 sites, with a standard error of about 0.11. At 1 of them, in some method and with electrons at the conduction edge, the defect may sooner change its charge.", "r²SCAN": 0.93, "HSE06": 0.94, "DD-PBE0": 0.95, "HISS": 0.98, "HSE06, relaxed": 0.93}, {"member": "In:Ga:Zn = 1:3:6, cooled at 10 K/ps", "note": "Over 16 of 16 sites, with a standard error of about 0.08. At 1 of them, in some method and with electrons at the conduction edge, the defect may sooner change its charge.", "r²SCAN": 0.79, "HSE06": 0.85, "DD-PBE0": 0.87, "HISS": 0.93, "HSE06, relaxed": 0.85}], "agreement": {"margin": 0.16, "all methods": {"on_each_member's_sign": {"agree": 2, "disagree": 0}, "on_each_pair's_order": {"agree": 0, "disagree": 0, "too_close_to_tell": 1}}, "HSE06 against r²SCAN": {"on_each_member's_sign": {"agree": 2, "disagree": 0}, "on_each_pair's_order": {"agree": 0, "disagree": 0, "too_close_to_tell": 1}, "mean_difference": 0.035, "mean_absolute_difference_as_percent_of_the_mean_size": 4.1, "mean_absolute_difference_in_changes_between_members_as_percent_of_their_mean_size": null}, "DD-PBE0 against r²SCAN": {"on_each_member's_sign": {"agree": 2, "disagree": 0}, "on_each_pair's_order": {"agree": 0, "disagree": 0, "too_close_to_tell": 1}, "mean_difference": 0.05, "mean_absolute_difference_as_percent_of_the_mean_size": 5.8, "mean_absolute_difference_in_changes_between_members_as_percent_of_their_mean_size": null}, "HISS against r²SCAN": {"on_each_member's_sign": {"agree": 2, "disagree": 0}, "on_each_pair's_order": {"agree": 0, "disagree": 0, "too_close_to_tell": 1}, "mean_difference": 0.095, "mean_absolute_difference_as_percent_of_the_mean_size": 11.0, "mean_absolute_difference_in_changes_between_members_as_percent_of_their_mean_size": null}, "HSE06, relaxed against r²SCAN": {"on_each_member's_sign": {"agree": 2, "disagree": 0}, "on_each_pair's_order": {"agree": 0, "disagree": 0, "too_close_to_tell": 1}, "mean_difference": 0.03, "mean_absolute_difference_as_percent_of_the_mean_size": 3.5, "mean_absolute_difference_in_changes_between_members_as_percent_of_their_mean_size": null}}}, {"quantity": "the mean over sites of log10 of the rate per second of the lowest hop found at charge −2 (the spare oxide ion moves on), at 400 °C", "methods_and_checks": ["Plane-wave PAW DFT in our DFT code, in periodic amorphous cells of about 72 metal atoms that a learned potential quenched and r²SCAN relaxed. r²SCAN found the structures, and the hybrids are single points there. DD-PBE0 has 1/ε∞ of exact exchange, and HISS is a double range-separated hybrid. Each site is an O that was chosen at random, apart from its cell's others. \"HSE06, relaxed\" is no single point, but has each structure converged again in HSE06. At each charge DFT relaxed starting structures about the site. Where a first round of those gave a form of the wanted sort, with an even number of electrons, a learned potential proposed more. The lowest form of that sort was taken, which needn't be the lowest in the cell. Where hops were searched, it then settled, step by step, into any lower minimum that it reaches with its charge kept, either over less than 0.2 eV or, if that minimum is no hop away, by a way no higher than its lowest hop. The film wasn't annealed about it. At −2 the added O is an oxide ion like the rest, and is taken to be the one that is left over when all O are matched to the perfect film's sites by the least movement. At 0 two O are bonded, as a peroxide. The first starts lay within about 3.5 Å of the chosen O, and were followed wherever they relaxed to. The charge −1, which has one hole within 4.2 Å of the added O, was searched from their forms. A single hole counts as trapped if two atoms have at least 0.45 of its spin in r²SCAN, by Hirshfeld's moments. r²SCAN tends to spread a hole, and to distort the film too little about it. It may find none where a hybrid would, and the hybrids' single points may bind one too weakly. That, or a missed form, would make the correlation energy U too low. So a hole was also relaxed in HSE06 directly, with the metals pushed back from one O near the defect, and the spin set there. It began from r²SCAN's lowest minimum, or from the form with no hole, and r²SCAN's starts may include its result. In \"HSE06, relaxed\", levels and comparisons between sites take the lower of the two forms, unless that hole went over 4.2 Å away. Where it's over 0.1 eV the lower, those comparisons leave out the other methods' values that involve this charge, as a film's means always do. They leave out those values in every method where HSE06's hole didn't stay at the defect, and r²SCAN's lies over 0.2 eV above one that spread or went elsewhere. A hop moves the defect by over 1.5 Å, or changes which anions are bonded to each other. It keeps its charge all the way, and in r²SCAN has a barrier back of at least 0.15 eV. Ways on which the charge leaves for a band weren't aimed at, and don't count. An oxide ion often moves by pushing on the next, so any O within 3 Å of it may make that move. But where the spare's own place moves no more than 1.5 Å, it's called a rearrangement, and isn't ranked among the ion's hops. A peroxide's paths were searched without spin, so a lower one on which its two holes part would be missed. A hop's barrier is r²SCAN's highest saddle over the start, with no zero-point energy or correction for images. Where it has several, those within 0.1 eV of that one were tested too, and some lower ones, as where its prefactor is large. So was every saddle at which a peroxide's bond is over 1.6 Å long, or shared with a third O, as the hybrids raise those. Its rate adds the waiting time over any of them that lengthens the wait by a quarter or more in some method. An untested one may still be the slowest. A rate is along that one way, and counts no time in any minimum but the start. A hop's end may fall further. A single hop may be undone, so these aren't the activation energies of diffusion. A hop is a site's lowest of its sort in r²SCAN, even where the defect would sooner ionise. A site has no value where none of that sort was converged, and may have none where its search suggests a lower one, so those that have one needn't be typical. Nor has it one in a method in which the hop is shallow, with a filled level at its start or a counted saddle over the conduction edge or within 0.3 eV of it. Of a site's hops that end with the same sort of bonds among anions, only the lowest counts, and none does where a lower way was left unjoined. Rates are from harmonic transition-state theory with quantum modes and no thermal expansion, times Skodje and Truhlar's tunnelling factor for a parabolic barrier. A prefactor is one saddle's rate divided by exp(−barrier/kT), so it includes the zero-point energy, which the barrier leaves out. Every method's rate has r²SCAN's prefactor, in which any other mode within 15 cm⁻¹ of zero counts as 15. Two sites that lead to one form and hop count once. The methods share their sites, so they can agree on a difference that is only the sites' scatter. At 14 sites of seven such defects in two compositions, r²SCAN's search was repeated with about twice the starts and paths. Two, of F and Cl in an O's place, found lower starts and hadn't ended. Of the others' 14 lowest barriers, eight stayed within 0.05 eV, and six fell, by 3 to 23%, so a lower hop is often missed. Converged again in cells four times as large, in r²SCAN at the lower cutoff, 13 barriers moved by 0.06 eV (root mean square; 4% of their mean), and one of them by about 20%. Another, which moves 26 atoms, didn't converge there. At the same structures, 94 r²SCAN barriers, none of them O₂'s, differed in VASP by 0.05 eV (root mean square; 4% of their mean), and the oxide ion's by 9%. Against the RPA at the same structures, 131 barriers of F, Cl, N₂ and the oxide ion differed by 8% in r²SCAN, 4% in HSE06, 5% in DD-PBE0 and 14% in HISS (root mean squares, over their mean of 1.3 eV). But 31 of a peroxide were on average 5% under the RPA's in r²SCAN, and 28% over it in HSE06, 33% in DD-PBE0 and 55% in HISS. These defects' prefactors weren't tested, and nor was the harmonic approximation. We know of no measured barrier or rate that is surely this defect's, so these values are unchecked."], "members": [{"member": "In:Ga:Zn = 1:3:2, cooled at 10 K/ps", "note": "Over 15 of 16 sites, with a standard error of about 0.90. At 1 of them, in some method and with electrons at the conduction edge, the defect may sooner change its charge.", "r²SCAN": 6.0, "HSE06": 5.9, "DD-PBE0": 5.9, "HISS": 5.6, "HSE06, relaxed": 6.0}, {"member": "In:Ga:Zn = 1:3:6, cooled at 10 K/ps", "note": "Over 16 of 16 sites, with a standard error of about 0.46. At 1 of them, in some method and with electrons at the conduction edge, the defect may sooner change its charge.", "r²SCAN": 7.1, "HSE06": 6.7, "DD-PBE0": 6.5, "HISS": 6.1, "HSE06, relaxed": 6.7}], "agreement": {"margin": 1.28, "all methods": {"on_each_member's_sign": {"agree": 2, "disagree": 0}, "on_each_pair's_order": {"agree": 0, "disagree": 0, "too_close_to_tell": 1}}, "HSE06 against r²SCAN": {"on_each_member's_sign": {"agree": 2, "disagree": 0}, "on_each_pair's_order": {"agree": 0, "disagree": 0, "too_close_to_tell": 1}, "mean_difference": -0.25, "mean_absolute_difference_as_percent_of_the_mean_size": 3.8, "mean_absolute_difference_in_changes_between_members_as_percent_of_their_mean_size": null}, "DD-PBE0 against r²SCAN": {"on_each_member's_sign": {"agree": 2, "disagree": 0}, "on_each_pair's_order": {"agree": 0, "disagree": 0, "too_close_to_tell": 1}, "mean_difference": -0.35, "mean_absolute_difference_as_percent_of_the_mean_size": 5.3, "mean_absolute_difference_in_changes_between_members_as_percent_of_their_mean_size": null}, "HISS against r²SCAN": {"on_each_member's_sign": {"agree": 2, "disagree": 0}, "on_each_pair's_order": {"agree": 0, "disagree": 0, "too_close_to_tell": 1}, "mean_difference": -0.7, "mean_absolute_difference_as_percent_of_the_mean_size": 10.7, "mean_absolute_difference_in_changes_between_members_as_percent_of_their_mean_size": null}, "HSE06, relaxed against r²SCAN": {"on_each_member's_sign": {"agree": 2, "disagree": 0}, "on_each_pair's_order": {"agree": 0, "disagree": 0, "too_close_to_tell": 1}, "mean_difference": -0.2, "mean_absolute_difference_as_percent_of_the_mean_size": 3.1, "mean_absolute_difference_in_changes_between_members_as_percent_of_their_mean_size": null}}}, {"quantity": "the mean over sites of the barrier of the lowest hop found at charge 0 (the O–O bond passes to another pair of O), in eV", "methods_and_checks": ["Plane-wave PAW DFT in our DFT code, in periodic amorphous cells of about 72 metal atoms that a learned potential quenched and r²SCAN relaxed. r²SCAN found the structures, and the hybrids are single points there. DD-PBE0 has 1/ε∞ of exact exchange, and HISS is a double range-separated hybrid. Each site is an O that was chosen at random, apart from its cell's others. \"HSE06, relaxed\" is no single point, but has each structure converged again in HSE06. At each charge DFT relaxed starting structures about the site. Where a first round of those gave a form of the wanted sort, with an even number of electrons, a learned potential proposed more. The lowest form of that sort was taken, which needn't be the lowest in the cell. Where hops were searched, it then settled, step by step, into any lower minimum that it reaches with its charge kept, either over less than 0.2 eV or, if that minimum is no hop away, by a way no higher than its lowest hop. The film wasn't annealed about it. At −2 the added O is an oxide ion like the rest, and is taken to be the one that is left over when all O are matched to the perfect film's sites by the least movement. At 0 two O are bonded, as a peroxide. The first starts lay within about 3.5 Å of the chosen O, and were followed wherever they relaxed to. The charge −1, which has one hole within 4.2 Å of the added O, was searched from their forms. A single hole counts as trapped if two atoms have at least 0.45 of its spin in r²SCAN, by Hirshfeld's moments. r²SCAN tends to spread a hole, and to distort the film too little about it. It may find none where a hybrid would, and the hybrids' single points may bind one too weakly. That, or a missed form, would make the correlation energy U too low. So a hole was also relaxed in HSE06 directly, with the metals pushed back from one O near the defect, and the spin set there. It began from r²SCAN's lowest minimum, or from the form with no hole, and r²SCAN's starts may include its result. In \"HSE06, relaxed\", levels and comparisons between sites take the lower of the two forms, unless that hole went over 4.2 Å away. Where it's over 0.1 eV the lower, those comparisons leave out the other methods' values that involve this charge, as a film's means always do. They leave out those values in every method where HSE06's hole didn't stay at the defect, and r²SCAN's lies over 0.2 eV above one that spread or went elsewhere. A hop moves the defect by over 1.5 Å, or changes which anions are bonded to each other. It keeps its charge all the way, and in r²SCAN has a barrier back of at least 0.15 eV. Ways on which the charge leaves for a band weren't aimed at, and don't count. An oxide ion often moves by pushing on the next, so any O within 3 Å of it may make that move. But where the spare's own place moves no more than 1.5 Å, it's called a rearrangement, and isn't ranked among the ion's hops. A peroxide's paths were searched without spin, so a lower one on which its two holes part would be missed. A hop's barrier is r²SCAN's highest saddle over the start, with no zero-point energy or correction for images. Where it has several, those within 0.1 eV of that one were tested too, and some lower ones, as where its prefactor is large. So was every saddle at which a peroxide's bond is over 1.6 Å long, or shared with a third O, as the hybrids raise those. Its rate adds the waiting time over any of them that lengthens the wait by a quarter or more in some method. An untested one may still be the slowest. A rate is along that one way, and counts no time in any minimum but the start. A hop's end may fall further. A single hop may be undone, so these aren't the activation energies of diffusion. A hop is a site's lowest of its sort in r²SCAN, even where the defect would sooner ionise. A site has no value where none of that sort was converged, and may have none where its search suggests a lower one, so those that have one needn't be typical. Nor has it one in a method in which the hop is shallow, with a filled level at its start or a counted saddle over the conduction edge or within 0.3 eV of it. Of a site's hops that end with the same sort of bonds among anions, only the lowest counts, and none does where a lower way was left unjoined. Two sites that lead to one form and hop count once. The methods share their sites, so they can agree on a difference that is only the sites' scatter. At 14 sites of seven such defects in two compositions, r²SCAN's search was repeated with about twice the starts and paths. Two, of F and Cl in an O's place, found lower starts and hadn't ended. Of the others' 14 lowest barriers, eight stayed within 0.05 eV, and six fell, by 3 to 23%, so a lower hop is often missed. Converged again in cells four times as large, in r²SCAN at the lower cutoff, 13 barriers moved by 0.06 eV (root mean square; 4% of their mean), and one of them by about 20%. Another, which moves 26 atoms, didn't converge there. At the same structures, 94 r²SCAN barriers, none of them O₂'s, differed in VASP by 0.05 eV (root mean square; 4% of their mean), and the oxide ion's by 9%. Against the RPA at the same structures, 131 barriers of F, Cl, N₂ and the oxide ion differed by 8% in r²SCAN, 4% in HSE06, 5% in DD-PBE0 and 14% in HISS (root mean squares, over their mean of 1.3 eV). But 31 of a peroxide were on average 5% under the RPA's in r²SCAN, and 28% over it in HSE06, 33% in DD-PBE0 and 55% in HISS. These defects' prefactors weren't tested, and nor was the harmonic approximation. We know of no measured barrier or rate that is surely this defect's, so these values are unchecked."], "members": [{"member": "In:Ga:Zn = 1:3:2, cooled at 10 K/ps", "note": "Over 16 of 16 sites, with a standard error of about 0.06. At 16 of them, in some method and with electrons at the conduction edge, the defect may sooner change its charge.", "r²SCAN": 1.03, "HSE06": 1.45, "DD-PBE0": 1.55, "HISS": 1.79, "HSE06, relaxed": 1.44}, {"member": "In:Ga:Zn = 1:3:6, cooled at 10 K/ps", "note": "Over 16 of 16 sites, with a standard error of about 0.08. At 16 of them, in some method and with electrons at the conduction edge, the defect may sooner change its charge.", "r²SCAN": 1.01, "HSE06": 1.44, "DD-PBE0": 1.54, "HISS": 1.8, "HSE06, relaxed": 1.43}], "agreement": {"margin": 0.12, "all methods": {"on_each_member's_sign": {"agree": 2, "disagree": 0}, "on_each_pair's_order": {"agree": 0, "disagree": 0, "too_close_to_tell": 1}}, "HSE06 against r²SCAN": {"on_each_member's_sign": {"agree": 2, "disagree": 0}, "on_each_pair's_order": {"agree": 0, "disagree": 0, "too_close_to_tell": 1}, "mean_difference": 0.425, "mean_absolute_difference_as_percent_of_the_mean_size": 41.7, "mean_absolute_difference_in_changes_between_members_as_percent_of_their_mean_size": null}, "DD-PBE0 against r²SCAN": {"on_each_member's_sign": {"agree": 2, "disagree": 0}, "on_each_pair's_order": {"agree": 0, "disagree": 0, "too_close_to_tell": 1}, "mean_difference": 0.525, "mean_absolute_difference_as_percent_of_the_mean_size": 51.5, "mean_absolute_difference_in_changes_between_members_as_percent_of_their_mean_size": null}, "HISS against r²SCAN": {"on_each_member's_sign": {"agree": 2, "disagree": 0}, "on_each_pair's_order": {"agree": 0, "disagree": 0, "too_close_to_tell": 1}, "mean_difference": 0.775, "mean_absolute_difference_as_percent_of_the_mean_size": 76.0, "mean_absolute_difference_in_changes_between_members_as_percent_of_their_mean_size": null}, "HSE06, relaxed against r²SCAN": {"on_each_member's_sign": {"agree": 2, "disagree": 0}, "on_each_pair's_order": {"agree": 0, "disagree": 0, "too_close_to_tell": 1}, "mean_difference": 0.415, "mean_absolute_difference_as_percent_of_the_mean_size": 40.7, "mean_absolute_difference_in_changes_between_members_as_percent_of_their_mean_size": null}}}, {"quantity": "the mean over sites of log10 of the rate per second of the lowest hop found at charge 0 (the O–O bond passes to another pair of O), at 400 °C", "methods_and_checks": ["Plane-wave PAW DFT in our DFT code, in periodic amorphous cells of about 72 metal atoms that a learned potential quenched and r²SCAN relaxed. r²SCAN found the structures, and the hybrids are single points there. DD-PBE0 has 1/ε∞ of exact exchange, and HISS is a double range-separated hybrid. Each site is an O that was chosen at random, apart from its cell's others. \"HSE06, relaxed\" is no single point, but has each structure converged again in HSE06. At each charge DFT relaxed starting structures about the site. Where a first round of those gave a form of the wanted sort, with an even number of electrons, a learned potential proposed more. The lowest form of that sort was taken, which needn't be the lowest in the cell. Where hops were searched, it then settled, step by step, into any lower minimum that it reaches with its charge kept, either over less than 0.2 eV or, if that minimum is no hop away, by a way no higher than its lowest hop. The film wasn't annealed about it. At −2 the added O is an oxide ion like the rest, and is taken to be the one that is left over when all O are matched to the perfect film's sites by the least movement. At 0 two O are bonded, as a peroxide. The first starts lay within about 3.5 Å of the chosen O, and were followed wherever they relaxed to. The charge −1, which has one hole within 4.2 Å of the added O, was searched from their forms. A single hole counts as trapped if two atoms have at least 0.45 of its spin in r²SCAN, by Hirshfeld's moments. r²SCAN tends to spread a hole, and to distort the film too little about it. It may find none where a hybrid would, and the hybrids' single points may bind one too weakly. That, or a missed form, would make the correlation energy U too low. So a hole was also relaxed in HSE06 directly, with the metals pushed back from one O near the defect, and the spin set there. It began from r²SCAN's lowest minimum, or from the form with no hole, and r²SCAN's starts may include its result. In \"HSE06, relaxed\", levels and comparisons between sites take the lower of the two forms, unless that hole went over 4.2 Å away. Where it's over 0.1 eV the lower, those comparisons leave out the other methods' values that involve this charge, as a film's means always do. They leave out those values in every method where HSE06's hole didn't stay at the defect, and r²SCAN's lies over 0.2 eV above one that spread or went elsewhere. A hop moves the defect by over 1.5 Å, or changes which anions are bonded to each other. It keeps its charge all the way, and in r²SCAN has a barrier back of at least 0.15 eV. Ways on which the charge leaves for a band weren't aimed at, and don't count. An oxide ion often moves by pushing on the next, so any O within 3 Å of it may make that move. But where the spare's own place moves no more than 1.5 Å, it's called a rearrangement, and isn't ranked among the ion's hops. A peroxide's paths were searched without spin, so a lower one on which its two holes part would be missed. A hop's barrier is r²SCAN's highest saddle over the start, with no zero-point energy or correction for images. Where it has several, those within 0.1 eV of that one were tested too, and some lower ones, as where its prefactor is large. So was every saddle at which a peroxide's bond is over 1.6 Å long, or shared with a third O, as the hybrids raise those. Its rate adds the waiting time over any of them that lengthens the wait by a quarter or more in some method. An untested one may still be the slowest. A rate is along that one way, and counts no time in any minimum but the start. A hop's end may fall further. A single hop may be undone, so these aren't the activation energies of diffusion. A hop is a site's lowest of its sort in r²SCAN, even where the defect would sooner ionise. A site has no value where none of that sort was converged, and may have none where its search suggests a lower one, so those that have one needn't be typical. Nor has it one in a method in which the hop is shallow, with a filled level at its start or a counted saddle over the conduction edge or within 0.3 eV of it. Of a site's hops that end with the same sort of bonds among anions, only the lowest counts, and none does where a lower way was left unjoined. Rates are from harmonic transition-state theory with quantum modes and no thermal expansion, times Skodje and Truhlar's tunnelling factor for a parabolic barrier. A prefactor is one saddle's rate divided by exp(−barrier/kT), so it includes the zero-point energy, which the barrier leaves out. Every method's rate has r²SCAN's prefactor, in which any other mode within 15 cm⁻¹ of zero counts as 15. Two sites that lead to one form and hop count once. The methods share their sites, so they can agree on a difference that is only the sites' scatter. At 14 sites of seven such defects in two compositions, r²SCAN's search was repeated with about twice the starts and paths. Two, of F and Cl in an O's place, found lower starts and hadn't ended. Of the others' 14 lowest barriers, eight stayed within 0.05 eV, and six fell, by 3 to 23%, so a lower hop is often missed. Converged again in cells four times as large, in r²SCAN at the lower cutoff, 13 barriers moved by 0.06 eV (root mean square; 4% of their mean), and one of them by about 20%. Another, which moves 26 atoms, didn't converge there. At the same structures, 94 r²SCAN barriers, none of them O₂'s, differed in VASP by 0.05 eV (root mean square; 4% of their mean), and the oxide ion's by 9%. Against the RPA at the same structures, 131 barriers of F, Cl, N₂ and the oxide ion differed by 8% in r²SCAN, 4% in HSE06, 5% in DD-PBE0 and 14% in HISS (root mean squares, over their mean of 1.3 eV). But 31 of a peroxide were on average 5% under the RPA's in r²SCAN, and 28% over it in HSE06, 33% in DD-PBE0 and 55% in HISS. These defects' prefactors weren't tested, and nor was the harmonic approximation. We know of no measured barrier or rate that is surely this defect's, so these values are unchecked."], "members": [{"member": "In:Ga:Zn = 1:3:2, cooled at 10 K/ps", "note": "Over 16 of 16 sites, with a standard error of about 0.42. At 16 of them, in some method and with electrons at the conduction edge, the defect may sooner change its charge.", "r²SCAN": 5.4, "HSE06": 2.2, "DD-PBE0": 1.5, "HISS": -0.3, "HSE06, relaxed": 2.3}, {"member": "In:Ga:Zn = 1:3:6, cooled at 10 K/ps", "note": "Over 16 of 16 sites, with a standard error of about 0.60. At 16 of them, in some method and with electrons at the conduction edge, the defect may sooner change its charge.", "r²SCAN": 5.5, "HSE06": 2.2, "DD-PBE0": 1.5, "HISS": -0.4, "HSE06, relaxed": 2.3}], "agreement": {"margin": 0.86, "all methods": {"on_each_member's_sign": {"agree": 0, "disagree": 0, "too_close_to_tell": 2}, "on_each_pair's_order": {"agree": 0, "disagree": 0, "too_close_to_tell": 1}}, "HSE06 against r²SCAN": {"on_each_member's_sign": {"agree": 2, "disagree": 0}, "on_each_pair's_order": {"agree": 0, "disagree": 0, "too_close_to_tell": 1}, "mean_difference": -3.25, "mean_absolute_difference_as_percent_of_the_mean_size": 59.6, "mean_absolute_difference_in_changes_between_members_as_percent_of_their_mean_size": null}, "DD-PBE0 against r²SCAN": {"on_each_member's_sign": {"agree": 2, "disagree": 0}, "on_each_pair's_order": {"agree": 0, "disagree": 0, "too_close_to_tell": 1}, "mean_difference": -3.95, "mean_absolute_difference_as_percent_of_the_mean_size": 72.5, "mean_absolute_difference_in_changes_between_members_as_percent_of_their_mean_size": null}, "HISS against r²SCAN": {"on_each_member's_sign": {"agree": 0, "disagree": 0, "too_close_to_tell": 2}, "on_each_pair's_order": {"agree": 0, "disagree": 0, "too_close_to_tell": 1}, "mean_difference": -5.8, "mean_absolute_difference_as_percent_of_the_mean_size": 106.4, "mean_absolute_difference_in_changes_between_members_as_percent_of_their_mean_size": null}, "HSE06, relaxed against r²SCAN": {"on_each_member's_sign": {"agree": 2, "disagree": 0}, "on_each_pair's_order": {"agree": 0, "disagree": 0, "too_close_to_tell": 1}, "mean_difference": -3.15, "mean_absolute_difference_as_percent_of_the_mean_size": 57.8, "mean_absolute_difference_in_changes_between_members_as_percent_of_their_mean_size": null}}}, {"quantity": "the mean over sites of the level (0/−2) from the conduction edge, in eV", "methods_and_checks": ["Plane-wave PAW DFT in our DFT code, in periodic amorphous cells of about 72 metal atoms that a learned potential quenched and r²SCAN relaxed. r²SCAN found the structures, and the hybrids are single points there. DD-PBE0 has 1/ε∞ of exact exchange, and HISS is a double range-separated hybrid. Each site is an O that was chosen at random, apart from its cell's others. \"HSE06, relaxed\" is no single point, but has each structure converged again in HSE06. At each charge DFT relaxed starting structures about the site. Where a first round of those gave a form of the wanted sort, with an even number of electrons, a learned potential proposed more. The lowest form of that sort was taken, which needn't be the lowest in the cell. Where hops were searched, it then settled, step by step, into any lower minimum that it reaches with its charge kept, either over less than 0.2 eV or, if that minimum is no hop away, by a way no higher than its lowest hop. The film wasn't annealed about it. At −2 the added O is an oxide ion like the rest, and is taken to be the one that is left over when all O are matched to the perfect film's sites by the least movement. At 0 two O are bonded, as a peroxide. The first starts lay within about 3.5 Å of the chosen O, and were followed wherever they relaxed to. The charge −1, which has one hole within 4.2 Å of the added O, was searched from their forms. A single hole counts as trapped if two atoms have at least 0.45 of its spin in r²SCAN, by Hirshfeld's moments. r²SCAN tends to spread a hole, and to distort the film too little about it. It may find none where a hybrid would, and the hybrids' single points may bind one too weakly. That, or a missed form, would make the correlation energy U too low. So a hole was also relaxed in HSE06 directly, with the metals pushed back from one O near the defect, and the spin set there. It began from r²SCAN's lowest minimum, or from the form with no hole, and r²SCAN's starts may include its result. In \"HSE06, relaxed\", levels and comparisons between sites take the lower of the two forms, unless that hole went over 4.2 Å away. Where it's over 0.1 eV the lower, those comparisons leave out the other methods' values that involve this charge, as a film's means always do. They leave out those values in every method where HSE06's hole didn't stay at the defect, and r²SCAN's lies over 0.2 eV above one that spread or went elsewhere. A formation energy has the Fermi level at the same method's conduction edge, counts O from ½O₂ at rest, and has Kumagai and Oba's correction for a charge's images. A level (q/q′) is the Fermi level at which those charges' lowest forms tie. Unless they say otherwise, levels are counted from the same method's conduction edge in the perfect cell, with its atoms at rest, so a positive one is in the band. The valence edge is that cell's highest filled level, and a level under it means that the holes would rather be in the band. Two charges' forms may lie at different places, and what is calculated from both then includes the energy of that move. A site that has no such form, as one that traps nothing, has no value. Two sites that lead to one form count once. The methods share their sites, so they can agree on a difference that is only the sites' scatter. At 30 sites of ten such defects in three compositions, r²SCAN's search was repeated with up to twice the starts and other random shakes. Of their 55 forms, 51 kept their energy within 0.05 eV. The other four differed by 0.3 to 0.5 eV (20 to 35% of r²SCAN's mean gap), two each way, so a search can miss a lower form. In cells four times as large, relaxed again in r²SCAN at the lower cutoff and with no new search, 55 formation energies moved by 0.13 eV, and 39 levels by 0.12 (root mean squares; both about 9% of that gap). Those of charged added O, of two holes and of two trapped electrons moved by up to 0.5. At the same structures, 16 r²SCAN levels differed in VASP by 0.04 eV, and 47 formation energies by 0.08 (root mean squares; 3 and 6% of that gap). From each method's conduction edge, 27 two-electron levels of added O, and of N, F or Cl in an O's place, lay on average 0.60 eV higher in r²SCAN than in the RPA with G₀W₀'s edge, and 0.42 higher in HSE06 (20 and 14% of G₀W₀'s gap). DD-PBE0's and HISS's differed from the RPA's by 2 and 4% of it (root mean squares). No energy or level of this defect in an amorphous film was compared with a measurement, so those and their trends with composition are unchecked. We found no sound measured energy of a peroxide of In, Ga or Zn. In crystals, the enthalpies of making Li₂O₂, SrO₂ and BaO₂ from their metals' oxides and O₂ were compared with measured ones, at 298 K and with r²SCAN's harmonic modes. HSE06's were too high by 0.29 eV for each added O (a root mean square; 49% of their size), which misses our bar of 0.2 eV, DD-PBE0's by 49%, HISS's by 41% and r²SCAN's by 27%. HSE06's changes between metals were off by 17% of the measured changes, within our bar of 50%. HSE06's gap of amorphous InGaZnO₄ is 21% under measured ones, and DD-PBE0's and HISS's are 8 to 9% over."], "members": [{"member": "In:Ga:Zn = 1:3:2, cooled at 10 K/ps", "note": "Over 16 of 16 sites, with a standard error of about 0.06. Hops were searched at 16 sites, which lets a form settle lower.", "r²SCAN": -1.15, "HSE06": -1.33, "DD-PBE0": -1.8, "HISS": -1.73, "HSE06, relaxed": -1.35}, {"member": "In:Ga:Zn = 1:3:6, cooled at 10 K/ps", "note": "Over 16 of 16 sites, with a standard error of about 0.04. Hops were searched at 16 sites, which lets a form settle lower.", "r²SCAN": -1.03, "HSE06": -1.24, "DD-PBE0": -1.69, "HISS": -1.64, "HSE06, relaxed": -1.26}], "agreement": {"margin": 0.08, "all methods": {"on_each_member's_sign": {"agree": 2, "disagree": 0}, "on_each_pair's_order": {"agree": 1, "disagree": 0}}, "HSE06 against r²SCAN": {"on_each_member's_sign": {"agree": 2, "disagree": 0}, "on_each_pair's_order": {"agree": 1, "disagree": 0}, "mean_difference": -0.195, "mean_absolute_difference_as_percent_of_the_mean_size": 17.9, "mean_absolute_difference_in_changes_between_members_as_percent_of_their_mean_size": 25.0}, "DD-PBE0 against r²SCAN": {"on_each_member's_sign": {"agree": 2, "disagree": 0}, "on_each_pair's_order": {"agree": 1, "disagree": 0}, "mean_difference": -0.655, "mean_absolute_difference_as_percent_of_the_mean_size": 60.1, "mean_absolute_difference_in_changes_between_members_as_percent_of_their_mean_size": 8.3}, "HISS against r²SCAN": {"on_each_member's_sign": {"agree": 2, "disagree": 0}, "on_each_pair's_order": {"agree": 1, "disagree": 0}, "mean_difference": -0.595, "mean_absolute_difference_as_percent_of_the_mean_size": 54.6, "mean_absolute_difference_in_changes_between_members_as_percent_of_their_mean_size": 25.0}, "HSE06, relaxed against r²SCAN": {"on_each_member's_sign": {"agree": 2, "disagree": 0}, "on_each_pair's_order": {"agree": 1, "disagree": 0}, "mean_difference": -0.215, "mean_absolute_difference_as_percent_of_the_mean_size": 19.7, "mean_absolute_difference_in_changes_between_members_as_percent_of_their_mean_size": 25.0}}}, {"quantity": "the mean over sites of the level (0/−1) from the conduction edge, in eV", "methods_and_checks": ["Plane-wave PAW DFT in our DFT code, in periodic amorphous cells of about 72 metal atoms that a learned potential quenched and r²SCAN relaxed. r²SCAN found the structures, and the hybrids are single points there. DD-PBE0 has 1/ε∞ of exact exchange, and HISS is a double range-separated hybrid. Each site is an O that was chosen at random, apart from its cell's others. \"HSE06, relaxed\" is no single point, but has each structure converged again in HSE06. At each charge DFT relaxed starting structures about the site. Where a first round of those gave a form of the wanted sort, with an even number of electrons, a learned potential proposed more. The lowest form of that sort was taken, which needn't be the lowest in the cell. Where hops were searched, it then settled, step by step, into any lower minimum that it reaches with its charge kept, either over less than 0.2 eV or, if that minimum is no hop away, by a way no higher than its lowest hop. The film wasn't annealed about it. At −2 the added O is an oxide ion like the rest, and is taken to be the one that is left over when all O are matched to the perfect film's sites by the least movement. At 0 two O are bonded, as a peroxide. The first starts lay within about 3.5 Å of the chosen O, and were followed wherever they relaxed to. The charge −1, which has one hole within 4.2 Å of the added O, was searched from their forms. A single hole counts as trapped if two atoms have at least 0.45 of its spin in r²SCAN, by Hirshfeld's moments. r²SCAN tends to spread a hole, and to distort the film too little about it. It may find none where a hybrid would, and the hybrids' single points may bind one too weakly. That, or a missed form, would make the correlation energy U too low. So a hole was also relaxed in HSE06 directly, with the metals pushed back from one O near the defect, and the spin set there. It began from r²SCAN's lowest minimum, or from the form with no hole, and r²SCAN's starts may include its result. In \"HSE06, relaxed\", levels and comparisons between sites take the lower of the two forms, unless that hole went over 4.2 Å away. Where it's over 0.1 eV the lower, those comparisons leave out the other methods' values that involve this charge, as a film's means always do. They leave out those values in every method where HSE06's hole didn't stay at the defect, and r²SCAN's lies over 0.2 eV above one that spread or went elsewhere. A formation energy has the Fermi level at the same method's conduction edge, counts O from ½O₂ at rest, and has Kumagai and Oba's correction for a charge's images. A level (q/q′) is the Fermi level at which those charges' lowest forms tie. Unless they say otherwise, levels are counted from the same method's conduction edge in the perfect cell, with its atoms at rest, so a positive one is in the band. The valence edge is that cell's highest filled level, and a level under it means that the holes would rather be in the band. Two charges' forms may lie at different places, and what is calculated from both then includes the energy of that move. A site that has no such form, as one that traps nothing, has no value. Two sites that lead to one form count once. The methods share their sites, so they can agree on a difference that is only the sites' scatter. At 30 sites of ten such defects in three compositions, r²SCAN's search was repeated with up to twice the starts and other random shakes. Of their 55 forms, 51 kept their energy within 0.05 eV. The other four differed by 0.3 to 0.5 eV (20 to 35% of r²SCAN's mean gap), two each way, so a search can miss a lower form. In cells four times as large, relaxed again in r²SCAN at the lower cutoff and with no new search, 55 formation energies moved by 0.13 eV, and 39 levels by 0.12 (root mean squares; both about 9% of that gap). Those of charged added O, of two holes and of two trapped electrons moved by up to 0.5. At the same structures, 16 r²SCAN levels differed in VASP by 0.04 eV, and 47 formation energies by 0.08 (root mean squares; 3 and 6% of that gap). From each method's conduction edge, 27 two-electron levels of added O, and of N, F or Cl in an O's place, lay on average 0.60 eV higher in r²SCAN than in the RPA with G₀W₀'s edge, and 0.42 higher in HSE06 (20 and 14% of G₀W₀'s gap). DD-PBE0's and HISS's differed from the RPA's by 2 and 4% of it (root mean squares). No energy or level of this defect in an amorphous film was compared with a measurement, so those and their trends with composition are unchecked. We found no sound measured energy of a peroxide of In, Ga or Zn. In crystals, the enthalpies of making Li₂O₂, SrO₂ and BaO₂ from their metals' oxides and O₂ were compared with measured ones, at 298 K and with r²SCAN's harmonic modes. HSE06's were too high by 0.29 eV for each added O (a root mean square; 49% of their size), which misses our bar of 0.2 eV, DD-PBE0's by 49%, HISS's by 41% and r²SCAN's by 27%. HSE06's changes between metals were off by 17% of the measured changes, within our bar of 50%. HSE06's gap of amorphous InGaZnO₄ is 21% under measured ones, and DD-PBE0's and HISS's are 8 to 9% over."], "members": [{"member": "In:Ga:Zn = 1:3:2, cooled at 10 K/ps", "note": "Over 15 of 16 sites, with a standard error of about 0.07. Hops were searched at 16 sites, which lets a form settle lower.", "HSE06, relaxed": -0.91}, {"member": "In:Ga:Zn = 1:3:6, cooled at 10 K/ps", "note": "Over 16 of 16 sites, with a standard error of about 0.08. Hops were searched at 16 sites, which lets a form settle lower.", "HSE06, relaxed": -0.84}]}, {"quantity": "the mean over sites of the level (−1/−2) from the conduction edge, in eV", "methods_and_checks": ["Plane-wave PAW DFT in our DFT code, in periodic amorphous cells of about 72 metal atoms that a learned potential quenched and r²SCAN relaxed. r²SCAN found the structures, and the hybrids are single points there. DD-PBE0 has 1/ε∞ of exact exchange, and HISS is a double range-separated hybrid. Each site is an O that was chosen at random, apart from its cell's others. \"HSE06, relaxed\" is no single point, but has each structure converged again in HSE06. At each charge DFT relaxed starting structures about the site. Where a first round of those gave a form of the wanted sort, with an even number of electrons, a learned potential proposed more. The lowest form of that sort was taken, which needn't be the lowest in the cell. Where hops were searched, it then settled, step by step, into any lower minimum that it reaches with its charge kept, either over less than 0.2 eV or, if that minimum is no hop away, by a way no higher than its lowest hop. The film wasn't annealed about it. At −2 the added O is an oxide ion like the rest, and is taken to be the one that is left over when all O are matched to the perfect film's sites by the least movement. At 0 two O are bonded, as a peroxide. The first starts lay within about 3.5 Å of the chosen O, and were followed wherever they relaxed to. The charge −1, which has one hole within 4.2 Å of the added O, was searched from their forms. A single hole counts as trapped if two atoms have at least 0.45 of its spin in r²SCAN, by Hirshfeld's moments. r²SCAN tends to spread a hole, and to distort the film too little about it. It may find none where a hybrid would, and the hybrids' single points may bind one too weakly. That, or a missed form, would make the correlation energy U too low. So a hole was also relaxed in HSE06 directly, with the metals pushed back from one O near the defect, and the spin set there. It began from r²SCAN's lowest minimum, or from the form with no hole, and r²SCAN's starts may include its result. In \"HSE06, relaxed\", levels and comparisons between sites take the lower of the two forms, unless that hole went over 4.2 Å away. Where it's over 0.1 eV the lower, those comparisons leave out the other methods' values that involve this charge, as a film's means always do. They leave out those values in every method where HSE06's hole didn't stay at the defect, and r²SCAN's lies over 0.2 eV above one that spread or went elsewhere. A formation energy has the Fermi level at the same method's conduction edge, counts O from ½O₂ at rest, and has Kumagai and Oba's correction for a charge's images. A level (q/q′) is the Fermi level at which those charges' lowest forms tie. Unless they say otherwise, levels are counted from the same method's conduction edge in the perfect cell, with its atoms at rest, so a positive one is in the band. The valence edge is that cell's highest filled level, and a level under it means that the holes would rather be in the band. Two charges' forms may lie at different places, and what is calculated from both then includes the energy of that move. A site that has no such form, as one that traps nothing, has no value. Two sites that lead to one form count once. The methods share their sites, so they can agree on a difference that is only the sites' scatter. At 30 sites of ten such defects in three compositions, r²SCAN's search was repeated with up to twice the starts and other random shakes. Of their 55 forms, 51 kept their energy within 0.05 eV. The other four differed by 0.3 to 0.5 eV (20 to 35% of r²SCAN's mean gap), two each way, so a search can miss a lower form. In cells four times as large, relaxed again in r²SCAN at the lower cutoff and with no new search, 55 formation energies moved by 0.13 eV, and 39 levels by 0.12 (root mean squares; both about 9% of that gap). Those of charged added O, of two holes and of two trapped electrons moved by up to 0.5. At the same structures, 16 r²SCAN levels differed in VASP by 0.04 eV, and 47 formation energies by 0.08 (root mean squares; 3 and 6% of that gap). From each method's conduction edge, 27 two-electron levels of added O, and of N, F or Cl in an O's place, lay on average 0.60 eV higher in r²SCAN than in the RPA with G₀W₀'s edge, and 0.42 higher in HSE06 (20 and 14% of G₀W₀'s gap). DD-PBE0's and HISS's differed from the RPA's by 2 and 4% of it (root mean squares). No energy or level of this defect in an amorphous film was compared with a measurement, so those and their trends with composition are unchecked. We found no sound measured energy of a peroxide of In, Ga or Zn. In crystals, the enthalpies of making Li₂O₂, SrO₂ and BaO₂ from their metals' oxides and O₂ were compared with measured ones, at 298 K and with r²SCAN's harmonic modes. HSE06's were too high by 0.29 eV for each added O (a root mean square; 49% of their size), which misses our bar of 0.2 eV, DD-PBE0's by 49%, HISS's by 41% and r²SCAN's by 27%. HSE06's changes between metals were off by 17% of the measured changes, within our bar of 50%. HSE06's gap of amorphous InGaZnO₄ is 21% under measured ones, and DD-PBE0's and HISS's are 8 to 9% over."], "members": [{"member": "In:Ga:Zn = 1:3:2, cooled at 10 K/ps", "note": "Over 14 of 16 sites, with a standard error of about 0.07. Hops were searched at 16 sites, which lets a form settle lower.", "HSE06, relaxed": -1.76}, {"member": "In:Ga:Zn = 1:3:6, cooled at 10 K/ps", "note": "Over 16 of 16 sites, with a standard error of about 0.06. Hops were searched at 16 sites, which lets a form settle lower.", "HSE06, relaxed": -1.68}]}, {"quantity": "the mean over sites of the level (0/−2) over the valence edge, in eV", "methods_and_checks": ["Plane-wave PAW DFT in our DFT code, in periodic amorphous cells of about 72 metal atoms that a learned potential quenched and r²SCAN relaxed. r²SCAN found the structures, and the hybrids are single points there. DD-PBE0 has 1/ε∞ of exact exchange, and HISS is a double range-separated hybrid. Each site is an O that was chosen at random, apart from its cell's others. \"HSE06, relaxed\" is no single point, but has each structure converged again in HSE06. At each charge DFT relaxed starting structures about the site. Where a first round of those gave a form of the wanted sort, with an even number of electrons, a learned potential proposed more. The lowest form of that sort was taken, which needn't be the lowest in the cell. Where hops were searched, it then settled, step by step, into any lower minimum that it reaches with its charge kept, either over less than 0.2 eV or, if that minimum is no hop away, by a way no higher than its lowest hop. The film wasn't annealed about it. At −2 the added O is an oxide ion like the rest, and is taken to be the one that is left over when all O are matched to the perfect film's sites by the least movement. At 0 two O are bonded, as a peroxide. The first starts lay within about 3.5 Å of the chosen O, and were followed wherever they relaxed to. The charge −1, which has one hole within 4.2 Å of the added O, was searched from their forms. A single hole counts as trapped if two atoms have at least 0.45 of its spin in r²SCAN, by Hirshfeld's moments. r²SCAN tends to spread a hole, and to distort the film too little about it. It may find none where a hybrid would, and the hybrids' single points may bind one too weakly. That, or a missed form, would make the correlation energy U too low. So a hole was also relaxed in HSE06 directly, with the metals pushed back from one O near the defect, and the spin set there. It began from r²SCAN's lowest minimum, or from the form with no hole, and r²SCAN's starts may include its result. In \"HSE06, relaxed\", levels and comparisons between sites take the lower of the two forms, unless that hole went over 4.2 Å away. Where it's over 0.1 eV the lower, those comparisons leave out the other methods' values that involve this charge, as a film's means always do. They leave out those values in every method where HSE06's hole didn't stay at the defect, and r²SCAN's lies over 0.2 eV above one that spread or went elsewhere. A formation energy has the Fermi level at the same method's conduction edge, counts O from ½O₂ at rest, and has Kumagai and Oba's correction for a charge's images. A level (q/q′) is the Fermi level at which those charges' lowest forms tie. Unless they say otherwise, levels are counted from the same method's conduction edge in the perfect cell, with its atoms at rest, so a positive one is in the band. The valence edge is that cell's highest filled level, and a level under it means that the holes would rather be in the band. Two charges' forms may lie at different places, and what is calculated from both then includes the energy of that move. A site that has no such form, as one that traps nothing, has no value. Two sites that lead to one form count once. The methods share their sites, so they can agree on a difference that is only the sites' scatter. At 30 sites of ten such defects in three compositions, r²SCAN's search was repeated with up to twice the starts and other random shakes. Of their 55 forms, 51 kept their energy within 0.05 eV. The other four differed by 0.3 to 0.5 eV (20 to 35% of r²SCAN's mean gap), two each way, so a search can miss a lower form. In cells four times as large, relaxed again in r²SCAN at the lower cutoff and with no new search, 55 formation energies moved by 0.13 eV, and 39 levels by 0.12 (root mean squares; both about 9% of that gap). Those of charged added O, of two holes and of two trapped electrons moved by up to 0.5. At the same structures, 16 r²SCAN levels differed in VASP by 0.04 eV, and 47 formation energies by 0.08 (root mean squares; 3 and 6% of that gap). From each method's conduction edge, 27 two-electron levels of added O, and of N, F or Cl in an O's place, lay on average 0.60 eV higher in r²SCAN than in the RPA with G₀W₀'s edge, and 0.42 higher in HSE06 (20 and 14% of G₀W₀'s gap). DD-PBE0's and HISS's differed from the RPA's by 2 and 4% of it (root mean squares). No energy or level of this defect in an amorphous film was compared with a measurement, so those and their trends with composition are unchecked. We found no sound measured energy of a peroxide of In, Ga or Zn. In crystals, the enthalpies of making Li₂O₂, SrO₂ and BaO₂ from their metals' oxides and O₂ were compared with measured ones, at 298 K and with r²SCAN's harmonic modes. HSE06's were too high by 0.29 eV for each added O (a root mean square; 49% of their size), which misses our bar of 0.2 eV, DD-PBE0's by 49%, HISS's by 41% and r²SCAN's by 27%. HSE06's changes between metals were off by 17% of the measured changes, within our bar of 50%. HSE06's gap of amorphous InGaZnO₄ is 21% under measured ones, and DD-PBE0's and HISS's are 8 to 9% over."], "members": [{"member": "In:Ga:Zn = 1:3:2, cooled at 10 K/ps", "note": "Over 16 of 16 sites, with a standard error of about 0.06. Hops were searched at 16 sites, which lets a form settle lower.", "r²SCAN": 0.52, "HSE06": 1.51, "DD-PBE0": 2.16, "HISS": 2.03, "HSE06, relaxed": 1.54}, {"member": "In:Ga:Zn = 1:3:6, cooled at 10 K/ps", "note": "Over 16 of 16 sites, with a standard error of about 0.06. Hops were searched at 16 sites, which lets a form settle lower.", "r²SCAN": 0.41, "HSE06": 1.39, "DD-PBE0": 2.01, "HISS": 1.88, "HSE06, relaxed": 1.41}], "agreement": {"margin": 0.08, "all methods": {"on_each_member's_sign": {"agree": 2, "disagree": 0}, "on_each_pair's_order": {"agree": 1, "disagree": 0}}, "HSE06 against r²SCAN": {"on_each_member's_sign": {"agree": 2, "disagree": 0}, "on_each_pair's_order": {"agree": 1, "disagree": 0}, "mean_difference": 0.985, "mean_absolute_difference_as_percent_of_the_mean_size": 211.8, "mean_absolute_difference_in_changes_between_members_as_percent_of_their_mean_size": 9.1}, "DD-PBE0 against r²SCAN": {"on_each_member's_sign": {"agree": 2, "disagree": 0}, "on_each_pair's_order": {"agree": 1, "disagree": 0}, "mean_difference": 1.62, "mean_absolute_difference_as_percent_of_the_mean_size": 348.4, "mean_absolute_difference_in_changes_between_members_as_percent_of_their_mean_size": 36.4}, "HISS against r²SCAN": {"on_each_member's_sign": {"agree": 2, "disagree": 0}, "on_each_pair's_order": {"agree": 1, "disagree": 0}, "mean_difference": 1.49, "mean_absolute_difference_as_percent_of_the_mean_size": 320.4, "mean_absolute_difference_in_changes_between_members_as_percent_of_their_mean_size": 36.4}, "HSE06, relaxed against r²SCAN": {"on_each_member's_sign": {"agree": 2, "disagree": 0}, "on_each_pair's_order": {"agree": 1, "disagree": 0}, "mean_difference": 1.01, "mean_absolute_difference_as_percent_of_the_mean_size": 217.2, "mean_absolute_difference_in_changes_between_members_as_percent_of_their_mean_size": 18.2}}}, {"quantity": "the mean over sites of the level (0/−1) over the valence edge, in eV", "methods_and_checks": ["Plane-wave PAW DFT in our DFT code, in periodic amorphous cells of about 72 metal atoms that a learned potential quenched and r²SCAN relaxed. r²SCAN found the structures, and the hybrids are single points there. DD-PBE0 has 1/ε∞ of exact exchange, and HISS is a double range-separated hybrid. Each site is an O that was chosen at random, apart from its cell's others. \"HSE06, relaxed\" is no single point, but has each structure converged again in HSE06. At each charge DFT relaxed starting structures about the site. Where a first round of those gave a form of the wanted sort, with an even number of electrons, a learned potential proposed more. The lowest form of that sort was taken, which needn't be the lowest in the cell. Where hops were searched, it then settled, step by step, into any lower minimum that it reaches with its charge kept, either over less than 0.2 eV or, if that minimum is no hop away, by a way no higher than its lowest hop. The film wasn't annealed about it. At −2 the added O is an oxide ion like the rest, and is taken to be the one that is left over when all O are matched to the perfect film's sites by the least movement. At 0 two O are bonded, as a peroxide. The first starts lay within about 3.5 Å of the chosen O, and were followed wherever they relaxed to. The charge −1, which has one hole within 4.2 Å of the added O, was searched from their forms. A single hole counts as trapped if two atoms have at least 0.45 of its spin in r²SCAN, by Hirshfeld's moments. r²SCAN tends to spread a hole, and to distort the film too little about it. It may find none where a hybrid would, and the hybrids' single points may bind one too weakly. That, or a missed form, would make the correlation energy U too low. So a hole was also relaxed in HSE06 directly, with the metals pushed back from one O near the defect, and the spin set there. It began from r²SCAN's lowest minimum, or from the form with no hole, and r²SCAN's starts may include its result. In \"HSE06, relaxed\", levels and comparisons between sites take the lower of the two forms, unless that hole went over 4.2 Å away. Where it's over 0.1 eV the lower, those comparisons leave out the other methods' values that involve this charge, as a film's means always do. They leave out those values in every method where HSE06's hole didn't stay at the defect, and r²SCAN's lies over 0.2 eV above one that spread or went elsewhere. A formation energy has the Fermi level at the same method's conduction edge, counts O from ½O₂ at rest, and has Kumagai and Oba's correction for a charge's images. A level (q/q′) is the Fermi level at which those charges' lowest forms tie. Unless they say otherwise, levels are counted from the same method's conduction edge in the perfect cell, with its atoms at rest, so a positive one is in the band. The valence edge is that cell's highest filled level, and a level under it means that the holes would rather be in the band. Two charges' forms may lie at different places, and what is calculated from both then includes the energy of that move. A site that has no such form, as one that traps nothing, has no value. Two sites that lead to one form count once. The methods share their sites, so they can agree on a difference that is only the sites' scatter. At 30 sites of ten such defects in three compositions, r²SCAN's search was repeated with up to twice the starts and other random shakes. Of their 55 forms, 51 kept their energy within 0.05 eV. The other four differed by 0.3 to 0.5 eV (20 to 35% of r²SCAN's mean gap), two each way, so a search can miss a lower form. In cells four times as large, relaxed again in r²SCAN at the lower cutoff and with no new search, 55 formation energies moved by 0.13 eV, and 39 levels by 0.12 (root mean squares; both about 9% of that gap). Those of charged added O, of two holes and of two trapped electrons moved by up to 0.5. At the same structures, 16 r²SCAN levels differed in VASP by 0.04 eV, and 47 formation energies by 0.08 (root mean squares; 3 and 6% of that gap). From each method's conduction edge, 27 two-electron levels of added O, and of N, F or Cl in an O's place, lay on average 0.60 eV higher in r²SCAN than in the RPA with G₀W₀'s edge, and 0.42 higher in HSE06 (20 and 14% of G₀W₀'s gap). DD-PBE0's and HISS's differed from the RPA's by 2 and 4% of it (root mean squares). No energy or level of this defect in an amorphous film was compared with a measurement, so those and their trends with composition are unchecked. We found no sound measured energy of a peroxide of In, Ga or Zn. In crystals, the enthalpies of making Li₂O₂, SrO₂ and BaO₂ from their metals' oxides and O₂ were compared with measured ones, at 298 K and with r²SCAN's harmonic modes. HSE06's were too high by 0.29 eV for each added O (a root mean square; 49% of their size), which misses our bar of 0.2 eV, DD-PBE0's by 49%, HISS's by 41% and r²SCAN's by 27%. HSE06's changes between metals were off by 17% of the measured changes, within our bar of 50%. HSE06's gap of amorphous InGaZnO₄ is 21% under measured ones, and DD-PBE0's and HISS's are 8 to 9% over."], "members": [{"member": "In:Ga:Zn = 1:3:2, cooled at 10 K/ps", "note": "Over 15 of 16 sites, with a standard error of about 0.08. Hops were searched at 16 sites, which lets a form settle lower.", "HSE06, relaxed": 1.97}, {"member": "In:Ga:Zn = 1:3:6, cooled at 10 K/ps", "note": "Over 16 of 16 sites, with a standard error of about 0.08. Hops were searched at 16 sites, which lets a form settle lower.", "HSE06, relaxed": 1.83}]}, {"quantity": "the mean over sites of the level (−1/−2) over the valence edge, in eV", "methods_and_checks": ["Plane-wave PAW DFT in our DFT code, in periodic amorphous cells of about 72 metal atoms that a learned potential quenched and r²SCAN relaxed. r²SCAN found the structures, and the hybrids are single points there. DD-PBE0 has 1/ε∞ of exact exchange, and HISS is a double range-separated hybrid. Each site is an O that was chosen at random, apart from its cell's others. \"HSE06, relaxed\" is no single point, but has each structure converged again in HSE06. At each charge DFT relaxed starting structures about the site. Where a first round of those gave a form of the wanted sort, with an even number of electrons, a learned potential proposed more. The lowest form of that sort was taken, which needn't be the lowest in the cell. Where hops were searched, it then settled, step by step, into any lower minimum that it reaches with its charge kept, either over less than 0.2 eV or, if that minimum is no hop away, by a way no higher than its lowest hop. The film wasn't annealed about it. At −2 the added O is an oxide ion like the rest, and is taken to be the one that is left over when all O are matched to the perfect film's sites by the least movement. At 0 two O are bonded, as a peroxide. The first starts lay within about 3.5 Å of the chosen O, and were followed wherever they relaxed to. The charge −1, which has one hole within 4.2 Å of the added O, was searched from their forms. A single hole counts as trapped if two atoms have at least 0.45 of its spin in r²SCAN, by Hirshfeld's moments. r²SCAN tends to spread a hole, and to distort the film too little about it. It may find none where a hybrid would, and the hybrids' single points may bind one too weakly. That, or a missed form, would make the correlation energy U too low. So a hole was also relaxed in HSE06 directly, with the metals pushed back from one O near the defect, and the spin set there. It began from r²SCAN's lowest minimum, or from the form with no hole, and r²SCAN's starts may include its result. In \"HSE06, relaxed\", levels and comparisons between sites take the lower of the two forms, unless that hole went over 4.2 Å away. Where it's over 0.1 eV the lower, those comparisons leave out the other methods' values that involve this charge, as a film's means always do. They leave out those values in every method where HSE06's hole didn't stay at the defect, and r²SCAN's lies over 0.2 eV above one that spread or went elsewhere. A formation energy has the Fermi level at the same method's conduction edge, counts O from ½O₂ at rest, and has Kumagai and Oba's correction for a charge's images. A level (q/q′) is the Fermi level at which those charges' lowest forms tie. Unless they say otherwise, levels are counted from the same method's conduction edge in the perfect cell, with its atoms at rest, so a positive one is in the band. The valence edge is that cell's highest filled level, and a level under it means that the holes would rather be in the band. Two charges' forms may lie at different places, and what is calculated from both then includes the energy of that move. A site that has no such form, as one that traps nothing, has no value. Two sites that lead to one form count once. The methods share their sites, so they can agree on a difference that is only the sites' scatter. At 30 sites of ten such defects in three compositions, r²SCAN's search was repeated with up to twice the starts and other random shakes. Of their 55 forms, 51 kept their energy within 0.05 eV. The other four differed by 0.3 to 0.5 eV (20 to 35% of r²SCAN's mean gap), two each way, so a search can miss a lower form. In cells four times as large, relaxed again in r²SCAN at the lower cutoff and with no new search, 55 formation energies moved by 0.13 eV, and 39 levels by 0.12 (root mean squares; both about 9% of that gap). Those of charged added O, of two holes and of two trapped electrons moved by up to 0.5. At the same structures, 16 r²SCAN levels differed in VASP by 0.04 eV, and 47 formation energies by 0.08 (root mean squares; 3 and 6% of that gap). From each method's conduction edge, 27 two-electron levels of added O, and of N, F or Cl in an O's place, lay on average 0.60 eV higher in r²SCAN than in the RPA with G₀W₀'s edge, and 0.42 higher in HSE06 (20 and 14% of G₀W₀'s gap). DD-PBE0's and HISS's differed from the RPA's by 2 and 4% of it (root mean squares). No energy or level of this defect in an amorphous film was compared with a measurement, so those and their trends with composition are unchecked. We found no sound measured energy of a peroxide of In, Ga or Zn. In crystals, the enthalpies of making Li₂O₂, SrO₂ and BaO₂ from their metals' oxides and O₂ were compared with measured ones, at 298 K and with r²SCAN's harmonic modes. HSE06's were too high by 0.29 eV for each added O (a root mean square; 49% of their size), which misses our bar of 0.2 eV, DD-PBE0's by 49%, HISS's by 41% and r²SCAN's by 27%. HSE06's changes between metals were off by 17% of the measured changes, within our bar of 50%. HSE06's gap of amorphous InGaZnO₄ is 21% under measured ones, and DD-PBE0's and HISS's are 8 to 9% over."], "members": [{"member": "In:Ga:Zn = 1:3:2, cooled at 10 K/ps", "note": "Over 14 of 16 sites, with a standard error of about 0.07. Hops were searched at 16 sites, which lets a form settle lower.", "HSE06, relaxed": 1.13}, {"member": "In:Ga:Zn = 1:3:6, cooled at 10 K/ps", "note": "Over 16 of 16 sites, with a standard error of about 0.08. Hops were searched at 16 sites, which lets a form settle lower.", "HSE06, relaxed": 0.99}]}, {"quantity": "the mean over sites of the correlation energy U, which is the second electron's level less the first's, in eV", "methods_and_checks": ["Plane-wave PAW DFT in our DFT code, in periodic amorphous cells of about 72 metal atoms that a learned potential quenched and r²SCAN relaxed. r²SCAN found the structures, and the hybrids are single points there. DD-PBE0 has 1/ε∞ of exact exchange, and HISS is a double range-separated hybrid. Each site is an O that was chosen at random, apart from its cell's others. \"HSE06, relaxed\" is no single point, but has each structure converged again in HSE06. At each charge DFT relaxed starting structures about the site. Where a first round of those gave a form of the wanted sort, with an even number of electrons, a learned potential proposed more. The lowest form of that sort was taken, which needn't be the lowest in the cell. Where hops were searched, it then settled, step by step, into any lower minimum that it reaches with its charge kept, either over less than 0.2 eV or, if that minimum is no hop away, by a way no higher than its lowest hop. The film wasn't annealed about it. At −2 the added O is an oxide ion like the rest, and is taken to be the one that is left over when all O are matched to the perfect film's sites by the least movement. At 0 two O are bonded, as a peroxide. The first starts lay within about 3.5 Å of the chosen O, and were followed wherever they relaxed to. The charge −1, which has one hole within 4.2 Å of the added O, was searched from their forms. A single hole counts as trapped if two atoms have at least 0.45 of its spin in r²SCAN, by Hirshfeld's moments. r²SCAN tends to spread a hole, and to distort the film too little about it. It may find none where a hybrid would, and the hybrids' single points may bind one too weakly. That, or a missed form, would make the correlation energy U too low. So a hole was also relaxed in HSE06 directly, with the metals pushed back from one O near the defect, and the spin set there. It began from r²SCAN's lowest minimum, or from the form with no hole, and r²SCAN's starts may include its result. In \"HSE06, relaxed\", levels and comparisons between sites take the lower of the two forms, unless that hole went over 4.2 Å away. Where it's over 0.1 eV the lower, those comparisons leave out the other methods' values that involve this charge, as a film's means always do. They leave out those values in every method where HSE06's hole didn't stay at the defect, and r²SCAN's lies over 0.2 eV above one that spread or went elsewhere. A formation energy has the Fermi level at the same method's conduction edge, counts O from ½O₂ at rest, and has Kumagai and Oba's correction for a charge's images. A level (q/q′) is the Fermi level at which those charges' lowest forms tie. Unless they say otherwise, levels are counted from the same method's conduction edge in the perfect cell, with its atoms at rest, so a positive one is in the band. The valence edge is that cell's highest filled level, and a level under it means that the holes would rather be in the band. Two charges' forms may lie at different places, and what is calculated from both then includes the energy of that move. A site that has no such form, as one that traps nothing, has no value. Two sites that lead to one form count once. The methods share their sites, so they can agree on a difference that is only the sites' scatter. At 30 sites of ten such defects in three compositions, r²SCAN's search was repeated with up to twice the starts and other random shakes. Of their 55 forms, 51 kept their energy within 0.05 eV. The other four differed by 0.3 to 0.5 eV (20 to 35% of r²SCAN's mean gap), two each way, so a search can miss a lower form. In cells four times as large, relaxed again in r²SCAN at the lower cutoff and with no new search, 55 formation energies moved by 0.13 eV, and 39 levels by 0.12 (root mean squares; both about 9% of that gap). Those of charged added O, of two holes and of two trapped electrons moved by up to 0.5. At the same structures, 16 r²SCAN levels differed in VASP by 0.04 eV, and 47 formation energies by 0.08 (root mean squares; 3 and 6% of that gap). From each method's conduction edge, 27 two-electron levels of added O, and of N, F or Cl in an O's place, lay on average 0.60 eV higher in r²SCAN than in the RPA with G₀W₀'s edge, and 0.42 higher in HSE06 (20 and 14% of G₀W₀'s gap). DD-PBE0's and HISS's differed from the RPA's by 2 and 4% of it (root mean squares). No energy or level of this defect in an amorphous film was compared with a measurement, so those and their trends with composition are unchecked. We found no sound measured energy of a peroxide of In, Ga or Zn. In crystals, the enthalpies of making Li₂O₂, SrO₂ and BaO₂ from their metals' oxides and O₂ were compared with measured ones, at 298 K and with r²SCAN's harmonic modes. HSE06's were too high by 0.29 eV for each added O (a root mean square; 49% of their size), which misses our bar of 0.2 eV, DD-PBE0's by 49%, HISS's by 41% and r²SCAN's by 27%. HSE06's changes between metals were off by 17% of the measured changes, within our bar of 50%. HSE06's gap of amorphous InGaZnO₄ is 21% under measured ones, and DD-PBE0's and HISS's are 8 to 9% over."], "members": [{"member": "In:Ga:Zn = 1:3:2, cooled at 10 K/ps", "note": "Over 15 of 16 sites, with a standard error of about 0.08. Hops were searched at 16 sites, which lets a form settle lower.", "HSE06, relaxed": -0.83}, {"member": "In:Ga:Zn = 1:3:6, cooled at 10 K/ps", "note": "Over 16 of 16 sites, with a standard error of about 0.12. Hops were searched at 16 sites, which lets a form settle lower.", "HSE06, relaxed": -0.84}]}, {"quantity": "the mean over sites of the formation energy at charge 0, in eV", "methods_and_checks": ["Plane-wave PAW DFT in our DFT code, in periodic amorphous cells of about 72 metal atoms that a learned potential quenched and r²SCAN relaxed. r²SCAN found the structures, and the hybrids are single points there. DD-PBE0 has 1/ε∞ of exact exchange, and HISS is a double range-separated hybrid. Each site is an O that was chosen at random, apart from its cell's others. \"HSE06, relaxed\" is no single point, but has each structure converged again in HSE06. At each charge DFT relaxed starting structures about the site. Where a first round of those gave a form of the wanted sort, with an even number of electrons, a learned potential proposed more. The lowest form of that sort was taken, which needn't be the lowest in the cell. Where hops were searched, it then settled, step by step, into any lower minimum that it reaches with its charge kept, either over less than 0.2 eV or, if that minimum is no hop away, by a way no higher than its lowest hop. The film wasn't annealed about it. At −2 the added O is an oxide ion like the rest, and is taken to be the one that is left over when all O are matched to the perfect film's sites by the least movement. At 0 two O are bonded, as a peroxide. The first starts lay within about 3.5 Å of the chosen O, and were followed wherever they relaxed to. The charge −1, which has one hole within 4.2 Å of the added O, was searched from their forms. A single hole counts as trapped if two atoms have at least 0.45 of its spin in r²SCAN, by Hirshfeld's moments. r²SCAN tends to spread a hole, and to distort the film too little about it. It may find none where a hybrid would, and the hybrids' single points may bind one too weakly. That, or a missed form, would make the correlation energy U too low. So a hole was also relaxed in HSE06 directly, with the metals pushed back from one O near the defect, and the spin set there. It began from r²SCAN's lowest minimum, or from the form with no hole, and r²SCAN's starts may include its result. In \"HSE06, relaxed\", levels and comparisons between sites take the lower of the two forms, unless that hole went over 4.2 Å away. Where it's over 0.1 eV the lower, those comparisons leave out the other methods' values that involve this charge, as a film's means always do. They leave out those values in every method where HSE06's hole didn't stay at the defect, and r²SCAN's lies over 0.2 eV above one that spread or went elsewhere. A formation energy has the Fermi level at the same method's conduction edge, counts O from ½O₂ at rest, and has Kumagai and Oba's correction for a charge's images. A level (q/q′) is the Fermi level at which those charges' lowest forms tie. Unless they say otherwise, levels are counted from the same method's conduction edge in the perfect cell, with its atoms at rest, so a positive one is in the band. The valence edge is that cell's highest filled level, and a level under it means that the holes would rather be in the band. Two charges' forms may lie at different places, and what is calculated from both then includes the energy of that move. A site that has no such form, as one that traps nothing, has no value. Two sites that lead to one form count once. The methods share their sites, so they can agree on a difference that is only the sites' scatter. At 30 sites of ten such defects in three compositions, r²SCAN's search was repeated with up to twice the starts and other random shakes. Of their 55 forms, 51 kept their energy within 0.05 eV. The other four differed by 0.3 to 0.5 eV (20 to 35% of r²SCAN's mean gap), two each way, so a search can miss a lower form. In cells four times as large, relaxed again in r²SCAN at the lower cutoff and with no new search, 55 formation energies moved by 0.13 eV, and 39 levels by 0.12 (root mean squares; both about 9% of that gap). Those of charged added O, of two holes and of two trapped electrons moved by up to 0.5. At the same structures, 16 r²SCAN levels differed in VASP by 0.04 eV, and 47 formation energies by 0.08 (root mean squares; 3 and 6% of that gap). From each method's conduction edge, 27 two-electron levels of added O, and of N, F or Cl in an O's place, lay on average 0.60 eV higher in r²SCAN than in the RPA with G₀W₀'s edge, and 0.42 higher in HSE06 (20 and 14% of G₀W₀'s gap). DD-PBE0's and HISS's differed from the RPA's by 2 and 4% of it (root mean squares). No energy or level of this defect in an amorphous film was compared with a measurement, so those and their trends with composition are unchecked. We found no sound measured energy of a peroxide of In, Ga or Zn. In crystals, the enthalpies of making Li₂O₂, SrO₂ and BaO₂ from their metals' oxides and O₂ were compared with measured ones, at 298 K and with r²SCAN's harmonic modes. HSE06's were too high by 0.29 eV for each added O (a root mean square; 49% of their size), which misses our bar of 0.2 eV, DD-PBE0's by 49%, HISS's by 41% and r²SCAN's by 27%. HSE06's changes between metals were off by 17% of the measured changes, within our bar of 50%. HSE06's gap of amorphous InGaZnO₄ is 21% under measured ones, and DD-PBE0's and HISS's are 8 to 9% over."], "members": [{"member": "In:Ga:Zn = 1:3:2, cooled at 10 K/ps", "note": "Over 16 of 16 sites, with a standard error of about 0.05. Hops were searched at 16 sites, which lets a form settle lower.", "r²SCAN": 0.85, "HSE06": 1.02, "DD-PBE0": 1.01, "HISS": 0.96, "HSE06, relaxed": 1.01}, {"member": "In:Ga:Zn = 1:3:6, cooled at 10 K/ps", "note": "Over 16 of 16 sites, with a standard error of about 0.06. Hops were searched at 16 sites, which lets a form settle lower.", "r²SCAN": 0.76, "HSE06": 0.94, "DD-PBE0": 0.93, "HISS": 0.86, "HSE06, relaxed": 0.93}], "agreement": {"margin": 0.09, "all methods": {"on_each_member's_sign": {"agree": 2, "disagree": 0}, "on_each_pair's_order": {"agree": 0, "disagree": 0, "too_close_to_tell": 1}}, "HSE06 against r²SCAN": {"on_each_member's_sign": {"agree": 2, "disagree": 0}, "on_each_pair's_order": {"agree": 0, "disagree": 0, "too_close_to_tell": 1}, "mean_difference": 0.175, "mean_absolute_difference_as_percent_of_the_mean_size": 21.7, "mean_absolute_difference_in_changes_between_members_as_percent_of_their_mean_size": null}, "DD-PBE0 against r²SCAN": {"on_each_member's_sign": {"agree": 2, "disagree": 0}, "on_each_pair's_order": {"agree": 0, "disagree": 0, "too_close_to_tell": 1}, "mean_difference": 0.165, "mean_absolute_difference_as_percent_of_the_mean_size": 20.5, "mean_absolute_difference_in_changes_between_members_as_percent_of_their_mean_size": null}, "HISS against r²SCAN": {"on_each_member's_sign": {"agree": 2, "disagree": 0}, "on_each_pair's_order": {"agree": 0, "disagree": 0, "too_close_to_tell": 1}, "mean_difference": 0.105, "mean_absolute_difference_as_percent_of_the_mean_size": 13.0, "mean_absolute_difference_in_changes_between_members_as_percent_of_their_mean_size": null}, "HSE06, relaxed against r²SCAN": {"on_each_member's_sign": {"agree": 2, "disagree": 0}, "on_each_pair's_order": {"agree": 0, "disagree": 0, "too_close_to_tell": 1}, "mean_difference": 0.165, "mean_absolute_difference_as_percent_of_the_mean_size": 20.5, "mean_absolute_difference_in_changes_between_members_as_percent_of_their_mean_size": null}}}, {"quantity": "the mean over sites of the formation energy at charge −1, in eV", "methods_and_checks": ["Plane-wave PAW DFT in our DFT code, in periodic amorphous cells of about 72 metal atoms that a learned potential quenched and r²SCAN relaxed. r²SCAN found the structures, and the hybrids are single points there. DD-PBE0 has 1/ε∞ of exact exchange, and HISS is a double range-separated hybrid. Each site is an O that was chosen at random, apart from its cell's others. \"HSE06, relaxed\" is no single point, but has each structure converged again in HSE06. At each charge DFT relaxed starting structures about the site. Where a first round of those gave a form of the wanted sort, with an even number of electrons, a learned potential proposed more. The lowest form of that sort was taken, which needn't be the lowest in the cell. Where hops were searched, it then settled, step by step, into any lower minimum that it reaches with its charge kept, either over less than 0.2 eV or, if that minimum is no hop away, by a way no higher than its lowest hop. The film wasn't annealed about it. At −2 the added O is an oxide ion like the rest, and is taken to be the one that is left over when all O are matched to the perfect film's sites by the least movement. At 0 two O are bonded, as a peroxide. The first starts lay within about 3.5 Å of the chosen O, and were followed wherever they relaxed to. The charge −1, which has one hole within 4.2 Å of the added O, was searched from their forms. A single hole counts as trapped if two atoms have at least 0.45 of its spin in r²SCAN, by Hirshfeld's moments. r²SCAN tends to spread a hole, and to distort the film too little about it. It may find none where a hybrid would, and the hybrids' single points may bind one too weakly. That, or a missed form, would make the correlation energy U too low. So a hole was also relaxed in HSE06 directly, with the metals pushed back from one O near the defect, and the spin set there. It began from r²SCAN's lowest minimum, or from the form with no hole, and r²SCAN's starts may include its result. In \"HSE06, relaxed\", levels and comparisons between sites take the lower of the two forms, unless that hole went over 4.2 Å away. Where it's over 0.1 eV the lower, those comparisons leave out the other methods' values that involve this charge, as a film's means always do. They leave out those values in every method where HSE06's hole didn't stay at the defect, and r²SCAN's lies over 0.2 eV above one that spread or went elsewhere. A formation energy has the Fermi level at the same method's conduction edge, counts O from ½O₂ at rest, and has Kumagai and Oba's correction for a charge's images. A level (q/q′) is the Fermi level at which those charges' lowest forms tie. Unless they say otherwise, levels are counted from the same method's conduction edge in the perfect cell, with its atoms at rest, so a positive one is in the band. The valence edge is that cell's highest filled level, and a level under it means that the holes would rather be in the band. Two charges' forms may lie at different places, and what is calculated from both then includes the energy of that move. A site that has no such form, as one that traps nothing, has no value. Two sites that lead to one form count once. The methods share their sites, so they can agree on a difference that is only the sites' scatter. At 30 sites of ten such defects in three compositions, r²SCAN's search was repeated with up to twice the starts and other random shakes. Of their 55 forms, 51 kept their energy within 0.05 eV. The other four differed by 0.3 to 0.5 eV (20 to 35% of r²SCAN's mean gap), two each way, so a search can miss a lower form. In cells four times as large, relaxed again in r²SCAN at the lower cutoff and with no new search, 55 formation energies moved by 0.13 eV, and 39 levels by 0.12 (root mean squares; both about 9% of that gap). Those of charged added O, of two holes and of two trapped electrons moved by up to 0.5. At the same structures, 16 r²SCAN levels differed in VASP by 0.04 eV, and 47 formation energies by 0.08 (root mean squares; 3 and 6% of that gap). From each method's conduction edge, 27 two-electron levels of added O, and of N, F or Cl in an O's place, lay on average 0.60 eV higher in r²SCAN than in the RPA with G₀W₀'s edge, and 0.42 higher in HSE06 (20 and 14% of G₀W₀'s gap). DD-PBE0's and HISS's differed from the RPA's by 2 and 4% of it (root mean squares). No energy or level of this defect in an amorphous film was compared with a measurement, so those and their trends with composition are unchecked. We found no sound measured energy of a peroxide of In, Ga or Zn. In crystals, the enthalpies of making Li₂O₂, SrO₂ and BaO₂ from their metals' oxides and O₂ were compared with measured ones, at 298 K and with r²SCAN's harmonic modes. HSE06's were too high by 0.29 eV for each added O (a root mean square; 49% of their size), which misses our bar of 0.2 eV, DD-PBE0's by 49%, HISS's by 41% and r²SCAN's by 27%. HSE06's changes between metals were off by 17% of the measured changes, within our bar of 50%. HSE06's gap of amorphous InGaZnO₄ is 21% under measured ones, and DD-PBE0's and HISS's are 8 to 9% over."], "members": [{"member": "In:Ga:Zn = 1:3:2, cooled at 10 K/ps", "note": "Over 14 of 16 sites, with a standard error of about 0.07. Hops were searched at 16 sites, which lets a form settle lower.", "HSE06, relaxed": 0.07}, {"member": "In:Ga:Zn = 1:3:6, cooled at 10 K/ps", "note": "Over 16 of 16 sites, with a standard error of about 0.07. Hops were searched at 16 sites, which lets a form settle lower.", "HSE06, relaxed": 0.1}]}, {"quantity": "the mean over sites of the formation energy at charge −2, in eV", "methods_and_checks": ["Plane-wave PAW DFT in our DFT code, in periodic amorphous cells of about 72 metal atoms that a learned potential quenched and r²SCAN relaxed. r²SCAN found the structures, and the hybrids are single points there. DD-PBE0 has 1/ε∞ of exact exchange, and HISS is a double range-separated hybrid. Each site is an O that was chosen at random, apart from its cell's others. \"HSE06, relaxed\" is no single point, but has each structure converged again in HSE06. At each charge DFT relaxed starting structures about the site. Where a first round of those gave a form of the wanted sort, with an even number of electrons, a learned potential proposed more. The lowest form of that sort was taken, which needn't be the lowest in the cell. Where hops were searched, it then settled, step by step, into any lower minimum that it reaches with its charge kept, either over less than 0.2 eV or, if that minimum is no hop away, by a way no higher than its lowest hop. The film wasn't annealed about it. At −2 the added O is an oxide ion like the rest, and is taken to be the one that is left over when all O are matched to the perfect film's sites by the least movement. At 0 two O are bonded, as a peroxide. The first starts lay within about 3.5 Å of the chosen O, and were followed wherever they relaxed to. The charge −1, which has one hole within 4.2 Å of the added O, was searched from their forms. A single hole counts as trapped if two atoms have at least 0.45 of its spin in r²SCAN, by Hirshfeld's moments. r²SCAN tends to spread a hole, and to distort the film too little about it. It may find none where a hybrid would, and the hybrids' single points may bind one too weakly. That, or a missed form, would make the correlation energy U too low. So a hole was also relaxed in HSE06 directly, with the metals pushed back from one O near the defect, and the spin set there. It began from r²SCAN's lowest minimum, or from the form with no hole, and r²SCAN's starts may include its result. In \"HSE06, relaxed\", levels and comparisons between sites take the lower of the two forms, unless that hole went over 4.2 Å away. Where it's over 0.1 eV the lower, those comparisons leave out the other methods' values that involve this charge, as a film's means always do. They leave out those values in every method where HSE06's hole didn't stay at the defect, and r²SCAN's lies over 0.2 eV above one that spread or went elsewhere. A formation energy has the Fermi level at the same method's conduction edge, counts O from ½O₂ at rest, and has Kumagai and Oba's correction for a charge's images. A level (q/q′) is the Fermi level at which those charges' lowest forms tie. Unless they say otherwise, levels are counted from the same method's conduction edge in the perfect cell, with its atoms at rest, so a positive one is in the band. The valence edge is that cell's highest filled level, and a level under it means that the holes would rather be in the band. Two charges' forms may lie at different places, and what is calculated from both then includes the energy of that move. A site that has no such form, as one that traps nothing, has no value. Two sites that lead to one form count once. The methods share their sites, so they can agree on a difference that is only the sites' scatter. At 30 sites of ten such defects in three compositions, r²SCAN's search was repeated with up to twice the starts and other random shakes. Of their 55 forms, 51 kept their energy within 0.05 eV. The other four differed by 0.3 to 0.5 eV (20 to 35% of r²SCAN's mean gap), two each way, so a search can miss a lower form. In cells four times as large, relaxed again in r²SCAN at the lower cutoff and with no new search, 55 formation energies moved by 0.13 eV, and 39 levels by 0.12 (root mean squares; both about 9% of that gap). Those of charged added O, of two holes and of two trapped electrons moved by up to 0.5. At the same structures, 16 r²SCAN levels differed in VASP by 0.04 eV, and 47 formation energies by 0.08 (root mean squares; 3 and 6% of that gap). From each method's conduction edge, 27 two-electron levels of added O, and of N, F or Cl in an O's place, lay on average 0.60 eV higher in r²SCAN than in the RPA with G₀W₀'s edge, and 0.42 higher in HSE06 (20 and 14% of G₀W₀'s gap). DD-PBE0's and HISS's differed from the RPA's by 2 and 4% of it (root mean squares). No energy or level of this defect in an amorphous film was compared with a measurement, so those and their trends with composition are unchecked. We found no sound measured energy of a peroxide of In, Ga or Zn. In crystals, the enthalpies of making Li₂O₂, SrO₂ and BaO₂ from their metals' oxides and O₂ were compared with measured ones, at 298 K and with r²SCAN's harmonic modes. HSE06's were too high by 0.29 eV for each added O (a root mean square; 49% of their size), which misses our bar of 0.2 eV, DD-PBE0's by 49%, HISS's by 41% and r²SCAN's by 27%. HSE06's changes between metals were off by 17% of the measured changes, within our bar of 50%. HSE06's gap of amorphous InGaZnO₄ is 21% under measured ones, and DD-PBE0's and HISS's are 8 to 9% over."], "members": [{"member": "In:Ga:Zn = 1:3:2, cooled at 10 K/ps", "note": "Over 15 of 16 sites, with a standard error of about 0.10. Hops were searched at 16 sites, which lets a form settle lower.", "r²SCAN": -1.48, "HSE06": -1.65, "DD-PBE0": -2.62, "HISS": -2.52, "HSE06, relaxed": -1.71}, {"member": "In:Ga:Zn = 1:3:6, cooled at 10 K/ps", "note": "Over 15 of 16 sites, with a standard error of about 0.09. Hops were searched at 16 sites, which lets a form settle lower.", "r²SCAN": -1.29, "HSE06": -1.52, "DD-PBE0": -2.45, "HISS": -2.43, "HSE06, relaxed": -1.57}], "agreement": {"margin": 0.15, "all methods": {"on_each_member's_sign": {"agree": 2, "disagree": 0}, "on_each_pair's_order": {"agree": 0, "disagree": 0, "too_close_to_tell": 1}}, "HSE06 against r²SCAN": {"on_each_member's_sign": {"agree": 2, "disagree": 0}, "on_each_pair's_order": {"agree": 0, "disagree": 0, "too_close_to_tell": 1}, "mean_difference": -0.2, "mean_absolute_difference_as_percent_of_the_mean_size": 14.4, "mean_absolute_difference_in_changes_between_members_as_percent_of_their_mean_size": 31.6}, "DD-PBE0 against r²SCAN": {"on_each_member's_sign": {"agree": 2, "disagree": 0}, "on_each_pair's_order": {"agree": 1, "disagree": 0}, "mean_difference": -1.15, "mean_absolute_difference_as_percent_of_the_mean_size": 83.0, "mean_absolute_difference_in_changes_between_members_as_percent_of_their_mean_size": 10.5}, "HISS against r²SCAN": {"on_each_member's_sign": {"agree": 2, "disagree": 0}, "on_each_pair's_order": {"agree": 0, "disagree": 0, "too_close_to_tell": 1}, "mean_difference": -1.09, "mean_absolute_difference_as_percent_of_the_mean_size": 78.7, "mean_absolute_difference_in_changes_between_members_as_percent_of_their_mean_size": 52.6}, "HSE06, relaxed against r²SCAN": {"on_each_member's_sign": {"agree": 2, "disagree": 0}, "on_each_pair's_order": {"agree": 0, "disagree": 0, "too_close_to_tell": 1}, "mean_difference": -0.255, "mean_absolute_difference_as_percent_of_the_mean_size": 18.4, "mean_absolute_difference_in_changes_between_members_as_percent_of_their_mean_size": 26.3}}}]}